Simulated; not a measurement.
{"formula": "PdAg5Zn6", "space_group": "Immm", "property": "optical response and colour of a metal", "method": {"name": "r²SCAN", "program": "dft", "known_error": "In our tests on 21 metals, its reflectance near 633 nm missed the measured one by 4 percentage points in the median, but by 19 to 28 in copper, TiN and AuAl₂, and in an earlier test by 38 in VN."}, "notes": ["The spectrum is that of independent particles, without local fields or spin–orbit coupling. The free electrons' damping isn't calculated, but taken as 0.1 eV. The transitions between bands are smeared by 0.1 eV, and their lifetimes, which would smooth peaks and dips, are left out.", "A reflectance is a flat surface's at normal incidence, and the colour is that of its mirror reflection in daylight. They and ε are means over polarisations. The film is free-standing and has that mean ε, and the sunlight is AM1.5G. The sphere is far smaller than the wavelength, and a value for a range is a mean over photon energy. The dip is the lowest clear local minimum from 390 to 750 nm, and its place is only rough.", "r²SCAN puts the filled d bands of Ag too high, so any transitions from them begin too low, in a true metal by some tenths of an eV.", "The lowest plasmon is taken as the first energy at which ε₁ rises through zero with an ε₂ under 2, or under 5 if that zero is sharp."], "caution": "The crystal's structure or ground state is in some doubt; see the notes after the results.", "structure": {"cell": {"a": 4.422, "b": 6.225, "c": 13.291}, "sites": [["Pd", "2a", 0, 0, 0], ["Ag", "2d", 0.5, 0, 0.5], ["Ag", "4i", 0, 0, 0.3346], ["Ag", "4j", 0.5, 0, 0.1741], ["Zn", "4h", 0, 0.2661, 0.5], ["Zn", "8l", 0, 0.2422, 0.1611]], "relaxed_in": "r²SCAN", "starting_structure": "a calculated one from the Alexandria database"}, "values": {"unscreened_plasma_energy_of_free_electrons_eV": 8.55, "least_unscreened_plasma_energy_over_polarisations_eV": 8.06, "polarisation_of_plasmon_and_onset": "none, as they are those of the mean ε", "lowest_plasmon_eV": null, "interband_onset_eV": null, "reflectance_percent": {"450 nm": 43, "550 nm": 86, "633 nm": 94, "650 nm": 94}, "permittivity_at_633_nm": {"ε1": -16, "ε2": 2.1}, "dip_in_reflectance": {"wavelength_nm": 480, "reflectance_percent": 39}, "interband_ε2": {"0.5 eV": 46, "0.75 eV": 14, "1 eV": 5.4, "1.25 eV": 2.8, "1.5 eV": 1.8, "2 eV": 1.1, "3 eV": 8.9, "5 eV": 3.9}, "plasmonic_quality_−ε1/ε2_at_633_nm": 7.5, "colour_CIELAB": {"L*": 92, "a*": 1, "b*": 35, "C*": 35}, "sunlight_absorbed_by_an_opaque_piece_percent": 16, "daylight_through_a_10_nm_film_percent": 61, "width_of_hyperbolic_range_eV": 0.0, "absorption_of_a_small_sphere_in_water_um2_per_um3": {"400 to 700 nm": 30, "700 to 1350 nm": 0.57}, "mean_interband_ε2_from_800_to_2500_nm": 11}, "ground_state": {"method": "r²SCAN", "program": "dft", "energy_above_hull_meV_per_atom": 26, "magnetic_order": "none"}, "notes_on_the_results": {"notes": ["The free electrons' plasma energy is 8.55 eV (8.9 along a, 8.7 along b and 8.1 along c). The mean ε₁ first rises through zero at 7.58 eV, but with an ε₂ of 2.5 that is too damped to count as a plasmon. With such a loss a zero counts only if its width is under a fifth of its energy, and this one's width is 6.14 eV. The mean ε has no plasmon up to 24 eV.", "Up to 8 eV, the mean ε₂ of the transitions between bands has a local peak of 9.2 at 3.4 eV. It is already over 1 at 0.3 eV, the lowest energy that is looked at, so no onset is given.", "Between 0.5 and 5 eV, a small sphere of it in water absorbs with its most prominent peak at 2.43 eV, where its cross-section for each volume is 86 μm² per μm³ and ε is −4.0 + 2.6i. By 5 eV that cross-section has risen further, to 118. The sphere's plasmon needs ε₁ near −3.5 and a small ε₂.", "The remaining notes are on the crystal's structure and ground state.", "The crystal's relaxation moved far from the starting structure."]}, "run_times": {"this_property": ["r²SCAN single point with independent-particle optics (12 atoms, 320 k-points, 160-point k-mesh for the optics, 156 bands, k·p interpolation between the k-points): 2.6 min on 4 vCPUs (AMD EPYC)."]}}